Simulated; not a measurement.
{"formula": "MnGa2Br6", "space_group": "C2/c", "property": "relaxed structure and formation energy", "method": {"name": "r²SCAN+U+rVV10 (U = 1.7 eV on Mn)", "program": "dft", "known_error": "On oxides and halides with a U in our tests, it missed measured formation enthalpies by 0.03 eV per atom and volumes by 2% on average. Its competing phases and elements may have used any of our builds. Put on one zero, their energies agreed within 0.13 meV per atom in nine of ten, but about one magnetic run in fifty ended in another state."}, "notes": ["A learned potential took the relaxation's first steps, and DFT finished it. No distortion of lower symmetry was looked for, except any that an order of spins or orbitals brings, so the crystal may be unstable against one.", "The hull is built from a list of measured and predicted phases of these elements, in the same method. Most of those were relaxed by a learned potential and then loosely by DFT, which in a few left the potential's cell as it was.", "The energies of the metals with a U, and of O₂, F₂ and Cl₂, each have a shift that is fitted to measured formation enthalpies.", "A label such as Br1 counts that element's sites, in the structure's order.", "The formation energy is relative to Mn's fitted energy, α-Ga and solid Br₂.", "Our list of phases has no other structure of this formula, so none was compared.", "In our tests on five chlorides and bromides, the gap in r²SCAN with a U was up to 1.5 eV too narrow.", "r²SCAN+U+rVV10 can choose the wrong magnetic order, or give one to a crystal that really has none."], "caution": "Some of these results are doubtful; see the notes after them.", "structure": {"cell": {"a": 14.516, "b": 11.404, "c": 6.626, "beta": 101.48}, "sites": [["Mn", "4e", 0, 0.0517, 0.25], ["Ga", "8f", 0.0837, 0.4238, 0.2598], ["Br", "8f", 0.1084, 0.0901, 0.5992], ["Br", "8f", 0.1682, 0.4194, 0.6208], ["Br", "8f", 0.1263, 0.2542, 0.108]], "relaxed_in": "r²SCAN+U+rVV10 (U = 1.7 eV on Mn)", "before_relaxation": {"source": "a calculated one from the Alexandria database", "space_group": "C2/c", "cell": {"a": 15.346, "b": 14.166, "c": 6.724, "beta": 98.92}, "sites": [["Mn", "4e", 0, 0.0024, 0.25], ["Ga", "8f", 0.0808, 0.4178, 0.2701], ["Br", "8f", 0.0906, 0.0915, 0.5362], ["Br", "8f", 0.1432, 0.4338, 0.6392], ["Br", "8f", 0.1607, 0.2941, 0.1648]]}}, "values": {"formation_energy_eV_per_atom": -0.94, "energy_above_hull_meV_per_atom": 39, "band_gap_eV": 2.7, "gap_is_direct": false, "least_direct_gap_eV": 2.73, "density_g_per_cm3": 4.16, "volume_Å3_per_atom": 29.86, "magnetic_order": "antiferromagnetic", "kind_of_order_is_decided_in_this_method": true, "net_moment_μB_per_formula_unit": 0.0, "dimensions_of_bonding": 1, "is_polar": false, "nearest_neighbours_Å": {"Ga–Br": 2.32, "Mn–Br": 2.56}, "neighbours": {"Mn": "6 Br (2 at 2.56, 2 at 2.59 and 2 at 3.20 Å) [MnBr₆ octahedron, uneven bonds, angles 82 to 103°]", "Ga": "3 Br (1 at 2.32, 1 at 2.45 and 1 at 2.46 Å) and 1 Ga at 2.41 Å [GaBr₃, with angles of 101, 104 and 106°]", "Br1": "2 Mn at 2.56 and 2.59 Å (86° apart)", "Br2": "2 Ga at 2.45 and 2.46 Å (99° apart)", "Br3": "1 Ga at 2.32 Å and 1 Mn at 3.20 Å (Ga–Br–Mn 105°)"}, "shortest_distances_of_other_pairs_Å": {"Mn–Mn": 3.52}, "lowest_mixture_of_other_formulas": [{"formula": "GaBr2", "space_group": "C2/m", "share_of_atoms": 0.667, "formation_energy_eV_per_atom": -0.838, "structure_is_from": "Alexandria"}, {"formula": "MnBr2", "space_group": "P-3m1", "share_of_atoms": 0.333, "formation_energy_eV_per_atom": -1.259, "structure_is_from": "the Materials Project"}], "energy_above_that_mixture_meV_per_atom": 39}, "notes_on_the_results": {"notes": ["The crystal's relaxation moved far from the starting structure.", "Through its 6 Br, Mn shares edges with 2 Mn, and corners with 2 Ga. Through its 3 Br, Ga shares corners with 1 Mn and 2 Ga (Ga–Br–Ga 99°).", "The strongest bonds, judged by their lengths, form chains, and the shortest contact between those is Mn–Br at 3.20 Å.", "Occupations of the d shells' natural orbitals, out of 1 for each spin, with U = 1.7 eV on Mn: Mn, majority 1.00 × 4, 0.99 and minority 0.11, 0.08, 0.04, 0.03 × 2.", "The band gap is indirect, from the zone-boundary point k = (0.5, 0.5, −0.5) to the zone-boundary point k = (1, 0, 0). The least direct gap lies at the zone-boundary point k = (1, 0, 0). Here k is in the reciprocal axes of the conventional cell."]}, "run_times": {"relaxation_and_ground_state": ["The learned potential PET-OMat, first guess at the structure, which DFT may not use (18 atoms): 17 s on 4 vCPUs (Intel Xeon).", "r²SCAN+U+rVV10 single point, 19 runs (spin-polarised): from 5 s (18 atoms, 24 k-points, light settings) to 58 s (36 atoms, 24 k-points, light settings) on 16 vCPUs (Intel Xeon), summing to 5.2 min.", "r²SCAN+U+rVV10 relaxation, 4 runs (18 atoms, spin-polarised): from 22 s (80 k-points, 2 steps) to 96 s (80 k-points, 7 steps) on 16 vCPUs (Intel Xeon), summing to 3.2 min.", "r²SCAN+U+rVV10 single point with band energies, 3 runs (18 atoms, 80 k-points, spin-polarised): from 23 s (bands at 9 k-points) to 2.4 min (bands at 38 k-points) on 16 vCPUs (Intel Xeon), summing to 3.5 min.", "Together these used 3.2 vCPU-hours."]}}